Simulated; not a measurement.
{"formula": "Rb2LiPbI5", "space_group": "Cmc2_1", "property": "Bader charges", "method": {"name": "r²SCAN+rVV10, with Bader's analysis of the density", "program": "our DFT code", "known_error": "In our tests on over 100 crystals, our DFT code's and VASP's mean charges of an element differed by 0.01 e in the median, and by about 0.3 e at most, in perchlorates, where our DFT code's match a calculation with all the electrons."}, "notes": ["Sites are numbered by element in the order of the structure's list, and are given only where an element's atoms differ by 0.05 e or more.", "A Bader charge is not an oxidation state: in a salt it's usually smaller, and in an alloy it also counts how the atoms share the space.", "Our own script averages the atoms' charges, and gives any maximum of the density on a bond between two like atoms of a non-metal or metalloid to those atoms.", "The values leave out spin–orbit coupling.", "The remaining notes are on the crystal's structure and ground state.", "Without spin–orbit coupling, the gap in r²SCAN+rVV10 of a halide of Tl or Pb is typically about 10% too narrow.", "With spin–orbit coupling a gap in r²SCAN+rVV10 is usually too narrow, so it needn't be nearer the real one than the gap without."], "caution": "The crystal's structure or ground state is in some doubt; see the notes after the results.", "structure": {"cell": {"a": 4.782, "b": 20.639, "c": 14.822}, "sites": [["Rb", "4a", 0, 0.1097, 0], ["Rb", "4a", 0, 0.1257, 0.3636], ["Li", "4a", 0, 0.4472, 0.2555], ["Pb", "4a", 0, 0.2021, 0.6662], ["I", "4a", 0, 0.0439, 0.6614], ["I", "4a", 0, 0.2904, 0.0192], ["I", "4a", 0, 0.31, 0.3176], ["I", "4a", 0, 0.3545, 0.6798], ["I", "4a", 0, 0.5042, 0.4174]], "relaxed_in": "r²SCAN+rVV10", "starting_structure": "a calculated one from the Alexandria database"}, "values": {"mean_charges_e": {"Rb": 0.83, "Li": 0.89, "Pb": 1.02, "I": -0.71}, "charges_of_unlike_sites_e": {"I1": -0.77, "I2": -0.62, "I3": -0.67, "I4": -0.68, "I5": -0.83}, "mean_basin_volumes_Å3": {"Rb": 29.5, "Li": 4.2, "Pb": 27.1, "I": 55.1}}, "ground_state": {"method": "r²SCAN+rVV10", "program": "our DFT code", "energy_above_hull_meV_per_atom": 3, "magnetic_order": "none"}, "notes_on_the_results": {"notes": ["The remaining notes are on the crystal's structure and ground state.", "The crystal's relaxation moved far from the starting structure."]}, "run_times": {"this_property": ["Our DFT code, r²SCAN+rVV10 single point with Bader charges (18 atoms, 81 k-points): 47 s on 16 vCPUs (Intel Xeon)."]}}